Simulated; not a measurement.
{"molecule": "ZnEtCl", "what": "The cross section and rate for the ionisation of chloro(ethyl)zinc by electrons, with its polarisability, in the gas", "formula": "C2H5ClZn", "ligands": {"Et": "ethyl"}, "about": "Each species is calculated as one molecule in vacuum, in its lowest form found. Molecules are chosen to fill series, and some have never been made.", "series": ["The ions of MEtCl, in the gas", "The ions of ZnClX, in the gas", "The ions of ZnEtX, in the gas", "The ions of ZnEt₂₋ₙClₙ, in the gas"], "method": {"structure": "The lowest form found of the neutral, a singlet, from starts that the learned potential OrbMol-v2 proposed. It was relaxed in ωB97X-D3(BJ), in PySCF.", "cross_section": "The binary-encounter-Bethe (BEB) model of Kim and Rudd (Phys. Rev. A 50, 3954), a formula with no fitted constant, on the binding and kinetic energies of Hartree–Fock orbitals from PySCF 2.15.1. Those are in def2-TZVP. The level with the largest share (99%) of the orbital that ωB97X-D3(BJ)'s ion lacks is moved to ωB97M-V's vertical ionisation energy, as is any that lies above that, and the others keep Hartree–Fock's energies, which are often too deep. The rates depend strongly on those levels, so they're rougher than the peak. It's the total over all the ions that a collision gives, but leaves out excitation followed by autoionisation. Orbitals of like energies are listed together. Atoms beyond Ne have that basis uncontracted, and SBKJC core potentials, after Huo and Kim (Chem. Phys. Lett. 319, 576). Ionisation from those cores is left out.", "on_G₀W₀'s_levels": "The same sum, on ωB97X-D3(BJ)'s orbitals in that basis, with their binding energies from PySCF's G₀W₀ (density-fitted, by analytic continuation), and with no level moved. Each estimates a band of the photoelectron spectrum, without spin–orbit coupling, though beyond about 20 eV a real band often breaks up into satellites. Levels that DFT puts deeper than 40 eV only keep DFT's energies, and are marked so. A level's make-up is Löwdin's, in the free atoms' orbitals.", "dipole_and_polarisability": "ωB97M-V without its VV10 term, in PySCF, with all electrons in x2c-TZVPPall and diffuse functions. The polarisability is the electronic part alone, from the dipole in small static fields."}, "checks_against_measurements": ["On 13 measured peak cross sections of main-group molecules (etchants, CO2 and halides of Si, Ga, Ge and Sn), BEB on Hartree–Fock's levels is off by a mean of 1.54 Å² (20.6%), and it misses the limits that were set beforehand (20% in values, 50% in their differences, and 85% of those with the right sign). Its mean signed error is -9.8%, and its largest is 3.71 Å². Its differences between related molecules are 38% off, and 10 of the 11 that are clearly not zero have the right sign. On those 13, BEB on G₀W₀'s levels is off by 22.7%, and misses the limits too. On 7 more (alcohols, oxides of nitrogen and C2H2), which are too few to judge, the two are off by 12.5% and 20.6%, or 16.1% and 19.5% with a rough value for SiMe4.", "The rates, and the cross sections away from the peak, aren't checked.", "On 240 measured photoelectron bands up to 20 eV, of 50 small closed-shell molecules with no metal (matched in order), G₀W₀ is off by a mean of 0.24 eV (1.6%) and at most 1.0 eV, which passes the limit of 3% that was set beforehand. On 58 measured first bands of closed shells, many with heavy atoms, G₀W₀ is off by a mean of 0.15 eV (1.3%) and at most 0.5 eV, which passes the limit of 3% that was set beforehand. Radicals' aren't checked.", "On 16 measured polarisabilities (of hydrides, halides, three metallocenes and OsO4), ωB97M-V is off by a mean of 0.31 Å³ (3.6%), which passes the limit of 6% that was set beforehand, as do its trends. It had no case like this one, so this counts as unchecked."], "vertical_ionisation_energy_eV": {"ωB97M-V": 10.22, "PBE0-D3(BJ)": 10.06, "r²SCAN-D4": 9.97, "B2GP-PLYP-D3(BJ)": 10.21, "CCSD(T)": 10.28}, "Hartree–Fock_orbitals_[binding_eV,kinetic_eV,electrons]": [[10.6, 30.6, 2, "moved to the ionisation energy"], [11.9, 25.8, 4], [13.4, 29.8, 4], [14.0, 33.4, 2], [15.7, 27.8, 2], [16.4, 26.4, 2], [21.5, 215.3, 2], [22.3, 298.9, 8], [23.1, 98.7, 2], [27.6, 35.1, 2], [28.5, 21.4, 2], [106.8, 151.2, 6], [159.1, 79.2, 2], [305.3, 435.9, 4]], "BEB_cross_section_Å²": {"12 eV": 0.254, "15 eV": 1.49, "20 eV": 4.07, "30 eV": 7.62, "50 eV": 10.6, "70 eV": 11.3, "100 eV": 11.0, "200 eV": 8.97, "500 eV": 5.51, "1000 eV": 3.45}, "its_peak": {"eV": 76, "Å²": 11.3}, "BEB_rate_coefficient_for_Maxwellian_electrons_m³_per_s": {"kT = 2 eV": {"value": 2.2e-16, "with_the_methods'_highest_and_lowest_ionisation_energies": [2.1e-16, 2.4e-16]}, "kT = 3 eV": {"value": 2e-15, "with_the_methods'_highest_and_lowest_ionisation_energies": [2e-15, 2.1e-15]}, "kT = 5 eV": {"value": 1.4e-14, "with_the_methods'_highest_and_lowest_ionisation_energies": [1.4e-14, 1.4e-14]}, "kT = 10 eV": {"value": 7.6e-14, "with_the_methods'_highest_and_lowest_ionisation_energies": [7.6e-14, 7.7e-14]}}, "on_G₀W₀'s_levels": {"G₀W₀_levels_[binding_eV,kinetic_eV,electrons,make-up]": [[10.3, 31.5, 2, "60% C 2p"], [11.3, 30.1, 4, "96% Cl 3p"], [12.8, 40.1, 2, "65% Cl 3p"], [12.9, 30.5, 2, "51% C 2p, 46% H 1s"], [13.2, 37.7, 2, "72% C 2p"], [14.8, 36.7, 2, "63% C 2p, 27% H 1s"], [15.4, 36.6, 2, "62% C 2p, 30% H 1s"], [17.6, 275.9, 6, "91% Zn 3d"], [17.7, 305.0, 4, "100% Zn 3d"], [20.5, 43.6, 2, "38% C 2s, 35% H 1s"], [24.1, 18.6, 2, "90% Cl 3s"], [24.2, 35.5, 2, "60% C 2s, 30% H 1s"], [91.1, 150.5, 6, "100% Zn 3p", "DFT's"], [138.4, 78.8, 2, "99% Zn 3s", "DFT's"], [279.5, 435.5, 4, "99% C 1s", "DFT's"]], "BEB_cross_section_Å²": {"12 eV": 0.344, "15 eV": 1.74, "20 eV": 4.46, "30 eV": 8.38, "50 eV": 11.6, "70 eV": 12.3, "100 eV": 12.1, "200 eV": 9.9, "500 eV": 6.13, "1000 eV": 3.84}, "its_peak": {"eV": 76, "Å²": 12.3}, "BEB_rate_coefficient_for_Maxwellian_electrons_m³_per_s": {"kT = 2 eV": 2.5e-16, "kT = 3 eV": 2.3e-15, "kT = 5 eV": 1.6e-14, "kT = 10 eV": 8.4e-14}, "agreement": "Its first level, at 10.34 eV, is 1% above ωB97M-V's vertical ionisation energy. Its peak is 9% above that on Hartree–Fock's levels, and its rate at kT = 3 eV is 13% above theirs."}, "in_ωB97M-V": {"dipole_moment_D": 2.72, "mean_polarisability_Å³": 9.68}, "atoms_in_ωB97X-D3(BJ)_Å": "Zn 0.000 0.000 0.000; C 1.783 0.541 -2.256; C 1.673 0.648 -0.729; H 1.002 1.117 -2.760; H 2.746 0.919 -2.613; H 1.693 -0.494 -2.598; H 1.796 1.689 -0.413; H 2.484 0.090 -0.251; Cl -1.825 -0.710 0.782", "run_times": ["ωB97X-D3(BJ) relaxations of a neutral species, with its vibrations, and its single points in four functionals and with spin–orbit coupling, and its ions at that structure, its Hartree–Fock orbitals and its dipole in small fields, in PySCF (9 atoms): 434 s on 4 vCPUs (AMD EPYC).", "ωB97X-D3(BJ) single points of a neutral and its cation, with the neutral's Hartree–Fock orbitals and G0W0 levels, in PySCF (9 atoms): 57 s on 4 vCPUs (Intel Xeon)."]}